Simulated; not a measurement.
{"formula": "Sr4AgZn", "space_group": "P4/mmm", "property": "relaxed structure and formation energy", "method": {"name": "r²SCAN", "program": "dft", "known_error": "On layered and molecular crystals in our tests, it missed measured formation enthalpies by 0.09 eV per atom on average, and without dispersion forces made volumes 4% too large. Its competing phases and elements may have used any of our builds. Put on one zero, their energies agreed within 0.13 meV per atom in nine of ten, but about one magnetic run in fifty ended in another state."}, "notes": ["A learned potential took the relaxation's first steps, and DFT finished it. No distortion of lower symmetry was looked for, except any that an order of spins or orbitals brings, so the crystal may be unstable against one.", "The hull is built from a list of measured and predicted phases of these elements, in the same method. Most of those were relaxed by a learned potential and then loosely by DFT, which in a few left the potential's cell as it was.", "In our tests the cohesive energies of 22 transition metals missed by 0.4 eV per atom on average, and a compound carries its elements' errors in proportion.", "The states at the Fermi level are averaged over about 0.1 eV.", "A label such as Sr1 counts that element's sites, in the structure's order.", "The formation energy is relative to fcc Sr (ferromagnetic in r²SCAN, unlike the real metal; the moments lower that metal by about 8 meV per Sr atom), fcc Ag and hcp Zn.", "Our list of phases has no other structure of this formula, so none was compared."], "caution": "Some of these results are doubtful; see the notes after them.", "structure": {"cell": {"a": 3.964, "c": 14.365}, "sites": [["Sr", "2g", 0, 0, 0.3701], ["Sr", "2h", 0.5, 0.5, 0.1318], ["Ag", "1a", 0, 0, 0], ["Zn", "1d", 0.5, 0.5, 0.5]], "relaxed_in": "r²SCAN", "before_relaxation": {"source": "a calculated one from the Alexandria database", "space_group": "P4/mmm", "cell": {"a": 4.002, "c": 14.089}, "sites": [["Sr", "2g", 0, 0, 0.3661], ["Sr", "2h", 0.5, 0.5, 0.1346], ["Ag", "1a", 0, 0, 0], ["Zn", "1d", 0.5, 0.5, 0.5]]}}, "values": {"formation_energy_eV_per_atom": -0.14, "energy_above_hull_meV_per_atom": 25, "cohesive_energy_eV_per_atom": 2.06, "band_gap_eV": 0.0, "states_at_fermi_level_per_eV_per_atom": 0.93, "unenhanced_sommerfeld_coefficient_mJ_per_K2_per_mol_of_atoms": 2.19, "density_g_per_cm3": 3.85, "volume_Å3_per_atom": 37.62, "magnetic_order": "none", "list_of_orders": [{"order": "parallel spins", "energy_meV_per_magnetic_atom": -3.7}, {"order": "no moments", "energy_meV_per_magnetic_atom": 0}], "dimensions_of_bonding": 2, "is_polar": false, "nearest_neighbours_Å": {"Sr–Zn": 3.37, "Sr–Ag": 3.38}, "neighbours": {"Sr1": "4 Zn at 3.37 Å and 5 Sr (1 at 3.73 and 4 at 3.96 Å)", "Sr2": "4 Ag at 3.38 Å and 5 Sr (1 at 3.79 and 4 at 3.96 Å)", "Ag": "8 Sr at 3.38 Å [cube]", "Zn": "8 Sr at 3.37 Å [cube]"}, "shortest_distances_of_other_pairs_Å": {"Ag–Ag": 3.96, "Zn–Zn": 3.96}, "lowest_mixture_of_other_formulas": [{"formula": "Sr5Ag2", "space_group": "C2/c", "share_of_atoms": 0.583, "formation_energy_eV_per_atom": -0.168, "structure_is_from": "Alexandria"}, {"formula": "SrZn", "space_group": "Pnma", "share_of_atoms": 0.333, "formation_energy_eV_per_atom": -0.201, "structure_is_from": "the Materials Project"}, {"formula": "Sr", "share_of_atoms": 0.083}], "energy_above_that_mixture_meV_per_atom": 25}, "notes_on_the_results": {"notes": ["The strongest bonds, judged by their lengths, form layers, and the shortest contact between those is Sr–Sr at 4.42 Å.", "The relaxed crystal is itself among the listed phases, one from Alexandria.", "This is the lowest state found from two collinear starts. The list's distances and energies, per Ag or Zn atom, are from rougher runs with fewer k-points, on the structure relaxed from parallel spins. With the two compared states relaxed and with the full k-points, none of them keeps its moments.", "The Sr–Sr contact of 4.42 Å isn't counted as a bond, but is at most 5% longer than the bonds in Sr metal, so the crystal's bonding may well be three-dimensional after all."]}, "run_times": {"relaxation_and_ground_state": ["The learned potential PET-MAD, first guess at the structure, which DFT may not use (6 atoms): 15 s on 4 vCPUs (AMD EPYC).", "r²SCAN single point, 4 runs (6 atoms): from 9 s (243 k-points, light settings) to 27 s (243 k-points, spin-polarised, light settings) on 4 vCPUs (AMD EPYC), summing to 66 s.", "r²SCAN relaxation, 5 runs (6 atoms, 4 steps): from 9 s (392 k-points) to 40 s (392 k-points, spin-polarised) on 16 vCPUs (AMD EPYC), summing to 1.7 min.", "r²SCAN single point with band energies (6 atoms, 196 k-points, bands at 111 k-points): 17 s on 4 vCPUs (AMD EPYC).", "Together these used 33 vCPU-minutes."]}}